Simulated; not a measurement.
{"formula": "Al2Si2O7", "space_group": "C2/m", "property": "point defect", "of": {"defect": "Cl on O's site", "site": ["O", "8j", 0.2307, 0.1702, 0.2038]}, "method": {"name": "r²SCAN supercell at one k-point, searched from several starting structures in PBEsol, corrected for its size, and set against HSE06's band edges", "program": "VASP 6.6.1, with our DFT code for the band edges and the permittivity, and pydefect 0.10.1 for the correction"}, "notes": ["Only the nearest neighbours are listed, so longer bonds may be left out.", "The remaining notes are on the crystal's structure and ground state.", "The gap in r²SCAN is typically 20 to 30% too narrow, by our tests."], "caution": "Some of these results are doubtful; see the notes after them.", "structure": {"cell": {"a": 6.014, "b": 7.963, "c": 4.63, "beta": 104.07}, "sites": [["Al", "4g", 0, 0.3137, 0], ["Si", "4i", 0.233, 0, 0.4004], ["O", "2c", 0, 0, 0.5], ["O", "4i", 0.413, 0, 0.7333], ["O", "8j", 0.2307, 0.1702, 0.2038]], "relaxed_in": "r²SCAN", "starting_structure": "a calculated one from the Open Quantum Materials Database"}, "values": {"stable_charges": null, "transition_levels": null, "formation_energy_with_fermi_level_at_valence_band_top_eV": null, "formation_energy_with_fermi_level_in_mid_gap_eV": null}, "ground_state": {"method": "r²SCAN", "program": "our DFT code", "energy_above_hull_meV_per_atom": 81, "magnetic_order": "none"}, "notes_on_the_results": {"notes": ["The perfect crystal gains by a distortion that a defect or a carrier set off in another calculation, so it is probably unstable at 0 K, and these numbers are for the undistorted form.", "Charges from +1 to −1 were calculated, in a supercell of 88 atoms whose images lie 9.7 Å apart. There, at one mean-value k-point, away from Γ, VASP relaxed 13 defect structures with PBEsol, and then, with r²SCAN, the best at each charge that the defect held. A relaxation stops, often at its first step in the second functional, once it is predicted to gain under 4 meV more in the first or 8 meV in the second, and that gain is counted. One that runs out of steps may have up to 50 meV left. The size correction (after Kumagai and Oba) uses a static permittivity of 7.7 to 18.7 by axis. Of three sites it is on the one that is lowest at a charge of +1, by 0.17 and 0.89 eV in PBEsol. Its other charges were started only there, and on another site its levels may differ.", "The band edges are HSE06's, by our DFT code, 7.3 eV apart. Aligned by the mean electrostatic potential, HSE06's valence-band top lies 0.89 eV below r²SCAN's, and its conduction-band bottom 0.18 eV above r²SCAN's, whose gap is 6.23 eV with the supercell's settings. Unless it is said below, a deep level stays put while those edges move, so its depth changes by that edge's shift.", "The defect's levels aren't settled, since at a charge of 0 and −1 the whole cell rearranged. Started from the same rearrangement, the perfect supercell gains nothing that matters in PBEsol, so the rearrangement is the defect's own, and reaches too far for this cell.", "The study goes on without counting those runs of the defect, so none of the numbers below is settled. As the Fermi level rises through the gap, the defect's charge goes from +1 to −1. (+1/−1) lies 5.87 eV above the valence-band top and 1.42 eV below the conduction-band bottom. It takes more than one electron at once (negative U), and there the charge 0 lies 0.46 eV higher. A missing state could only deepen the donor level.", "At a charge of +1, it has 1 Si at 2.12 Å and 2 Al at 2.27 to 2.51 Å, where O had 1 Si at 1.63 Å and 2 Al at 1.87 to 2.07 Å. At a charge of −1, it has 1 Si at 2.20 Å, 2 Al at 2.21 to 2.71 Å and 1 O at 2.59 Å, where O had 1 Si at 1.63 Å, 2 Al at 1.87 to 2.07 Å and 1 O at 2.33 Å, and 2 O atoms have moved 0.8 to 1.0 Å off their sites.", "Formation energy, not settled: 1.20 eV with the Fermi level in mid-gap (−2.44 eV at the valence-band top and 2.01 eV at the conduction-band bottom), under the conditions of growth that favour the defect most, with chemical potentials, counted from the elements at 0 K, of −1.88 eV for Cl and −4.53 eV for O, in equilibrium with elemental Si, solid SiO₂ from the Materials Project, solid Al₂SiO₅ from the Materials Project and solid AlCl₃ from the Materials Project. Where the energy is below zero, the defect would form until it had moved the Fermi level. These energies put the crystal 81 meV per atom above its competing phases of other formulas, so it is taken as level with them, which narrows the chemical potentials' range or fixes them.", "At a charge of −1 the defect can capture a hole from the valence-band top, which frees 5.41 eV. Its luminescence isn't settled, since its levels aren't, so these numbers are only for information. The atoms then move, by 3.2 amu^½ Å in mass-weighted distance, and give 2.04 eV to phonons, so the emission peaks at 3.37 eV. Of that relaxation, 0.48 eV is the correction for the cell's size, mostly for the ions' polarisation beyond it. The motion and its forces are only those within the cell. By the forces that set off that motion, the phonons' mean energy is 77 meV, and so the Huang–Rhys factor is 27. That makes the band 0.93 eV wide at half its height in the cold, and 0.98 eV at 300 K. The two states' parabolas cross 1.4 eV up, which is the classical barrier to capture without light. Any error in HSE06's gap passes into these energies. This capture is at the level (0/−1), 5.41 eV above the valence-band top and 1.88 eV below the conduction-band bottom. That isn't among the levels above, since the state at a charge of 0 misses being stable by 0.46 eV where it comes nearest. In that state, with one unpaired electron and 57% of the atoms' spin on one Si and one O, it has 1 Si at 2.18 Å, 2 Al at 2.24 to 2.64 Å and 1 O at 2.60 Å, where O had 1 Si at 1.63 Å, 2 Al at 1.87 to 2.07 Å and 1 O at 2.33 Å, and 2 O atoms have moved 0.8 to 0.9 Å off their sites.", "At a charge of 0 and −1 at least one starting structure didn't settle, or rearranged the whole cell, and is left out.", "These further numbers aren't settled. States at a charge of 0 and −1 aren't counted, since the whole cell rearranged. If they are counted, then by r²SCAN's own states, at +1, 0 and −1, (+1/0) lies 1.94 eV below the conduction-band bottom, and (0/−1) lies 1.74 eV below the conduction-band bottom.", "The remaining notes are on the crystal's structure and ground state.", "Another structure of this formula, one from the Materials Project in space group C2/c, lies 73 meV per atom below the crystal."], "on_the_method": {"known_error": "Twenty donors' levels were 0.15 eV from measured ones on average, but the seven deeper than 0.1 eV were 0.4 off and the worst 1.4; formation energies were 0.5 eV off for Schottky and Frenkel pairs, nearly all in halides, and a like calculation of neutral oxygen vacancies was 0.8 eV off."}}, "run_times": {"this_property": ["Our DFT code, r²SCAN single point (11 atoms, 80 k-points): 5 s on 4 vCPUs (AMD EPYC).", "Our DFT code, HSE06 single point with band energies (11 atoms, 48 k-points, bands at 1 k-point): 17 s on 16 vCPUs (AMD EPYC).", "Our DFT code, r²SCAN single point with band energies (11 atoms, 192 k-points, bands at 4 k-points): 8 s on 4 vCPUs (AMD EPYC).", "Our DFT code, r²SCAN DFPT Γ-point phonons, permittivity and Born charges with their ground state (11 atoms, 80 k-points, further k-points of its own for the field's response): 12 s on 16 vCPUs (AMD EPYC).", "pydefect, finite-size charge corrections, 14 runs: 2 to 3 s each on 4 vCPUs (AMD EPYC), summing to 36 s.", "Its runs, timed or not, include those on the perfect crystal, and any on an element, but not those behind its hull of competing phases."]}}